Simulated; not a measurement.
{"formula": "MnW3(PO4)6", "space_group": "R3", "property": "piezoelectric response", "method": {"name": "r²SCAN+U (U = 1.7 eV on Mn and 3 eV on W), from the Berry phases and stresses of strained cells, the Born charges and the vibrations at Γ, at 0 K", "program": "dft", "known_error": "In our tests of r²SCAN on three crystals like wurtzite, d₃₃ was 2 to 20% from the measured one, and a soft crystal's coefficients, or those whose electrons' and atoms' parts largely cancel, can be much further off; none of those tests was on a magnet."}, "notes": ["The values leave out spin–orbit coupling.", "The remaining notes are on the crystal's structure and ground state.", "The gap in r²SCAN+U may be too narrow, but a U on Mo or W can also open a gap in a crystal that is really a metal.", "The magnetic orders were compared without spin–orbit coupling, which is strong on W, and can change which is lowest.", "r²SCAN+U can choose the wrong magnetic order, or give one to a crystal that really has none."], "caution": "The crystal's structure or ground state is in some doubt; see the notes after the results.", "structure": {"cell": {"a": 8.628, "c": 21.889}, "sites": [["Mn", "3a", 0, 0, -0.0012], ["W", "3a", 0, 0, 0.2185], ["W", "3a", 0, 0, 0.5023], ["W", "3a", 0, 0, 0.7174], ["P", "9b", 0.0474, 0.385, 0.7758], ["P", "9b", 0.0548, 0.6731, 0.2778], ["O", "9b", -0.0277, 0.8114, 0.554], ["O", "9b", 0.0511, 0.2091, 0.7673], ["O", "9b", 0.0124, 0.8257, 0.2712], ["O", "9b", 0.0698, 0.227, 0.0568], ["O", "9b", 0.1488, 0.4684, 0.8361], ["O", "9b", 0.1426, 0.4898, 0.1223], ["O", "9b", 0.1754, 0.7401, 0.6127], ["O", "9b", 0.1787, 0.7218, 0.3344]], "relaxed_in": "r²SCAN+U (U = 1.7 eV on Mn and 3 eV on W)", "starting_structure": "a calculated one from the Materials Project"}, "values": {"largest_longitudinal_e_C_per_m2": null, "largest_longitudinal_d_pC_per_N": null, "largest_shear_d_pC_per_N": null, "size_of_hydrostatic_d_pC_per_N": null, "largest_longitudinal_g_mV_m_per_N": null, "largest_thickness_coupling_k2_percent": null, "largest_shear_thickness_coupling_k2_percent": null, "largest_clamped_film_e31f_C_per_m2": null, "largest_harvesting_figure_GPa": null, "e_C_per_m2": null, "d_pC_per_N": null}, "ground_state": {"method": "r²SCAN+U", "program": "dft", "energy_above_hull_meV_per_atom": 16, "magnetic_order": "ferromagnetic", "kind_of_order_is_decided_in_this_method": false}, "notes_on_the_results": {"notes": ["No reliable coefficients were found. A vibration at Γ is imaginary, at 475i cm⁻¹, so in r²SCAN+U the crystal would distort, unless zero-point motion or heat holds it. The response to a strain is given only at a minimum. That vibration's kinetic energy is 97% O.", "The remaining notes are on the crystal's structure and ground state.", "The magnetic order is undecided, since the lowest states are too close to rank with confidence.", "The gap depends on the order: in r²SCAN+U and on the same k-points, another state, with opposed spins and no net moment, has a gap that is 0.12 eV wider."]}, "run_times": {"this_property": ["r²SCAN+U finite-difference Γ-point phonons with their ground state (34 atoms, 4×4×4 k-mesh, spin-polarised): 1.8 h on 16 vCPUs (Intel Xeon).", "r²SCAN+U single point with Berry-phase polarisation, 69 runs (34 atoms, 5×5×5 k-mesh, spin-polarised): 34 s to 4.7 min each on 16 vCPUs, summing to 3.7 h.", "HSE06 single point (34 atoms, 16 k-points, spin-polarised): 4.7 min on 16 vCPUs (Intel Xeon).", "HSE06 DFPT permittivity and Born charges with their ground state (34 atoms, 16 k-points, further k-points of its own for the field's response, spin-polarised): 16 min on 32 vCPUs (Intel Xeon).", "Together these used 98 vCPU-hours."]}}